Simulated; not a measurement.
{"formula": "Sr3Mg2Ga9", "space_group": "Immm", "property": "Bader charges", "method": {"name": "r²SCAN, with Bader's analysis of the density", "program": "our DFT code", "known_error": "In our tests on over 100 crystals, our DFT code's and VASP's mean charges of an element differed by 0.01 e in the median, and by about 0.3 e at most, in perchlorates, where our DFT code's match a calculation with all the electrons."}, "notes": ["Sites are numbered by element in the order of the structure's list, and are given only where an element's atoms differ by 0.05 e or more.", "A Bader charge is not an oxidation state: in a salt it's usually smaller, and in an alloy it also counts how the atoms share the space.", "Our own script averages the atoms' charges, and gives any maximum of the density on a bond between two like atoms of a non-metal or metalloid to those atoms.", "Electrons between the atoms, as in an electride, count as an atom's unless the density has a maximum there."], "structure": {"cell": {"a": 4.457, "b": 9.877, "c": 13.726}, "sites": [["Sr", "2a", 0, 0, 0], ["Sr", "4i", 0, 0, 0.3026], ["Mg", "4h", 0, 0.1934, 0.5], ["Ga", "2d", 0.5, 0, 0.5], ["Ga", "8l", 0, 0.2742, 0.1484], ["Ga", "8l", 0, 0.3661, 0.3364]], "relaxed_in": "r²SCAN", "starting_structure": "a calculated one from the Alexandria database"}, "values": {"mean_charges_e": {"Sr": 1.3, "Mg": 1.46, "Ga": -0.76}, "charges_of_unlike_sites_e": {"Ga1": -1.27, "Ga2": -0.66, "Ga3": -0.73}, "mean_basin_volumes_Å3": {"Sr": 19.1, "Mg": 7.8, "Ga": 25.5}}, "ground_state": {"method": "r²SCAN", "program": "our DFT code", "energy_above_hull_meV_per_atom": 48, "magnetic_order": "none"}, "run_times": {"this_property": ["Our DFT code, r²SCAN single point with Bader charges (14 atoms, 288 k-points): 15 s on 16 vCPUs (AMD EPYC)."]}}